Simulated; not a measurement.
{"subject": "Segregation of In to the coincidence interface of Cu(111) with N-terminated WC-type TaN(0001)", "series": ["Guests at the coincidence interface of Cu(111) with N-terminated WC-type TaN(0001), in which the guest changes", "In at the interfaces of Cu (fcc), in which the other material or the faces that meet changes"], "method": "Plane-wave PAW r²SCAN, at a cutoff of 510 eV, with no spin–orbit coupling, zero-point energy or entropy. The periodic cell has 147 sites and one guest for every 0.66 nm² of the interface, 8.8 Å from its images. Its size is fixed, and its second interface, whose atoms are held, is 14.0 Å away across the Cu. The learned potential PET-MAD proposed forms at the interface from 19 starts. r²SCAN relaxed 4 of those forms, mostly the likeliest to be lowest. The perfect crystal, in a cell of 108 sites, was searched likewise. The starts had the guest both on sites and in holes, and an atom that it replaces goes to the perfect crystal. A guest beside a vacancy wasn't tried, and a large one may lie lower there. Nor was it tried on the sites of the TaN or inside that, where it may lie lower. Relaxations ran to 0.015 eV/Å, looser than the program's default, on 6 k-points with a Gaussian smearing of 0.25 eV. Each energy is a single point on 35 k-points, at a smearing of 0.15 eV, with a search for lower electronic states, extrapolated to no smearing. In those the program solves a few k-points and interpolates to the rest, which isn't its default, and the search's trials take a coarser mesh. The other cells' meshes are about as dense. The other methods are such single points on r²SCAN's lowest structures, scaled to their own volume of Cu: PBEsol (480 eV, lengths × 0.9964) and RPBE (480 eV, lengths × 1.0269). Neighbours are an element's atoms up to 1.25 times as far as its nearest. A segregation energy is a form's energy less that of the guest's lowest form in the perfect crystal, so a negative one means that the interface binds it. Whether the guest would dissolve or precipitate isn't tested.", "known_errors": "In our tests on 6 cases at interfaces, twice the area moved the lowest segregation energy by 0.04 eV on average (8% of the mean size, and at most 0.11 eV), and the change in the work of separation by 0.07 eV on average (8% of the mean size, and at most 0.18 eV). Harder searches on other potentials found a form over 0.05 eV lower, in the bulk or at the interface, in none of 20 random cases, and on the faces in 4 of 20. None of those tests had a compound wire or SiO2. ", "lab_check": "Too few measurements could be compared to pass or fail our segregation energies at interfaces. Against the only one, a loosely measured enthalpy at Al's interface with Al₂O₃, r²SCAN bound the guest too weakly, by 57% of the measured size.", "clean_interface": {"method": "r²SCAN", "surface_cells_of_wire_and_partner": [4, 3], "angle_between_their_shortest_lattice_vectors_deg": 30.0, "wire_strain_percent": 0, "partner_principal_strains_percent": [-0.6, -0.6], "wire_thickness_A": 14.0, "partner_thickness_A": 9.9, "wire_atoms_in_a_full_layer": 12, "wire_atoms_added_at_the_interface": 0, "wires_outer_layers": [{"atoms": 12, "spacing_from_the_partners_first_layer_A": 1.65}], "pairs_across_the_interface": {"Cu-N": {"shortest_A": 1.88, "within_2.44_A": {"pairs_per_nm2": 31.6, "mean_A": 2.1}}, "Cu-Ta": {"shortest_A": 2.92, "within_3.62_A": {"pairs_per_nm2": 40.6, "mean_A": 3.34}}}, "work_of_parting_one_layer_within_the_wire_J_m2": 3.32, "found_by": "learned potentials' searches over translations and the number of the wire's atoms, with the lowest forms relaxed in r²SCAN. The orientation and termination were chosen, and the interface was kept sharp."}, "in_the_perfect_crystal": [{"form": "in place of Cu", "r²SCAN": {"site_without_the_guest": {"neighbours": "12 Cu at a mean 2.53 Å", "Voronoi_volume_A3": 11.4}, "guest_to_neighbours_A": {"Cu": [2.61, 2.62, 2.62, 2.62, 2.62, 2.62, 2.62, 2.62, 2.62, 2.62, 2.62, 2.62]}, "guest_Voronoi_volume_A3": 12.7, "largest_move_of_the_host_A": 0.09, "guest_Bader_charge_e": 0.41}}], "at_the_interface": [{"form": "in place of Cu, 2.8 Å from the plane (the roomiest site)", "such_places_per_nm2": 4.52, "r²SCAN": {"site_without_the_guest": {"neighbours": "12 Cu at a mean 2.54 Å", "Voronoi_volume_A3": 11.5}, "guest_to_neighbours_A": {"Cu": [2.59, 2.59, 2.59, 2.61, 2.62, 2.62, 2.62, 2.62, 2.62, 2.65, 2.65, 2.65]}, "guest_Voronoi_volume_A3": 12.7, "largest_move_of_the_host_A": 0.1, "guest_Bader_charge_e": 0.43, "segregation_energy_eV": 0.01}}, {"form": "in place of Cu, 2.9 Å from the plane", "such_places_per_nm2": 13.55, "r²SCAN": {"site_without_the_guest": {"neighbours": "12 Cu at a mean 2.53 Å", "Voronoi_volume_A3": 11.4}, "guest_to_neighbours_A": {"Cu": [2.53, 2.58, 2.58, 2.59, 2.6, 2.61, 2.62, 2.62, 2.63, 2.63, 2.64, 2.67]}, "guest_Voronoi_volume_A3": 12.5, "largest_move_of_the_host_A": 0.1, "guest_Bader_charge_e": 0.43, "segregation_energy_eV": 0.07}}, {"form": "in place of Cu, 0.8 Å from the plane", "such_places_per_nm2": 13.55, "r²SCAN": {"site_without_the_guest": {"neighbours": "2 N at a mean 2.13 Å, 9 Cu at a mean 2.54 Å and 3 Ta at a mean 3.39 Å", "Voronoi_volume_A3": 10.9}, "guest_to_neighbours_A": {"N": [2.26, 2.26], "Cu": [2.56, 2.59, 2.59, 2.61, 2.61, 2.61, 2.62, 2.62, 2.62], "Ta": [3.1, 3.71, 3.71]}, "guest_Voronoi_volume_A3": 11.9, "largest_move_of_the_host_A": 0.16, "guest_Bader_charge_e": 0.91, "segregation_energy_eV": 0.22}}, {"form": "in place of Cu, 1.0 Å from the plane (the tightest site)", "such_places_per_nm2": 4.52, "r²SCAN": {"site_without_the_guest": {"neighbours": "1 N at a mean 1.88 Å and 9 Cu at a mean 2.50 Å", "Voronoi_volume_A3": 10.5}, "guest_to_neighbours_A": {"N": [2.05], "Cu": [2.5, 2.5, 2.5, 2.58, 2.58, 2.58, 2.66, 2.66, 2.66]}, "guest_Voronoi_volume_A3": 11.8, "largest_move_of_the_host_A": 0.16, "guest_Bader_charge_e": 0.69, "segregation_energy_eV": 0.46}}], "lowest_form": {"segregation_energy_eV": {"r²SCAN": 0.01, "PBEsol": -0.01, "RPBE": -0.07}, "agreement": "In RPBE the interface binds the guest. In r²SCAN and PBEsol the value is within 0.05 eV of zero. They span 0.08 eV, or 114% of the largest."}, "cohesion": {"method": "The cell is parted between its two materials by 13 Å of vacuum, with a dipole correction, and relaxed. The change in the work of separation is the guest's energy on the faces less that in its lowest form at the interface (Rice and Wang's measure), so a positive one strengthens it and a negative one embrittles it. This is ideal brittle parting, with no plasticity, and it matters only as far as the guest gathers there. r²SCAN relaxed 4 of the potential's forms on the faces. The two materials stay joined at the cell's second interface.", "lab_check": "This sort missed its lab check, of the sign of a guest's effect on adhesion. With the guest in the lowest form that counted on either face, r²SCAN (in some cases r²SCAN+rVV10) had the right sign in 12 of 13 cases where it lowers a measured adhesion, and in 6 of 11 where it raises one (3 of 11 before we found values on oxides' faces unsound, and stopped counting them). With the guest kept on the wire's face those were 9 of 13 and 9 of 11. Most of the measurements are loose, and a bare face can be far more reactive than a real one.", "doubts": ["Some of these results are doubtful; see the notes after them."], "with_the_guest_on_the_face_of_the_wire": {"form": "in place of Cu, 0.7 Å beyond the outermost plane of the face of Cu", "r²SCAN": {"site_without_the_guest": {"neighbours": "9 Cu at a mean 2.52 Å"}, "guest_off_that_site_A": 0.67, "guest_to_neighbours_A": {"Cu": [2.65, 2.65, 2.65, 2.65, 2.65, 2.65, 3.06, 3.06, 3.06]}, "largest_move_of_the_host_A": 0.05, "guest_Bader_charge_e": 0.33, "change_in_work_function_eV": -0.12, "segregation_energy_eV": -1.24}, "change_in_work_of_separation_eV_per_guest": {"r²SCAN": -1.24, "PBEsol": -1.19, "RPBE": -0.94}, "at_this_coverage": {"r²SCAN": {"J_m2": -0.3, "percent_of_the_clean_work": -12.6}}, "agreement": "The methods agree on the sign. In r²SCAN, PBEsol and RPBE it lowers the work of this parting, which isn't the easiest. They span 0.30 eV, or 24% of the largest."}, "with_the_guest_on_the_face_of_the_other_material": {"form": "added, 1.9 Å beyond the outermost plane of the face of TaN", "r²SCAN": {"guest_to_neighbours_A": {"N": [2.45, 2.46, 2.46]}, "largest_move_of_the_host_A": 0.08, "guest_Bader_charge_e": 0.87, "change_in_work_function_eV": -1.17, "segregation_energy_eV": -1.46}, "change_in_work_of_separation_eV_per_guest": {"r²SCAN": -1.47, "PBEsol": -1.29, "RPBE": -1.17}, "at_this_coverage": {"r²SCAN": {"J_m2": -0.35, "percent_of_the_clean_work": -14.9}}, "agreement": "The methods agree on the sign. In r²SCAN, PBEsol and RPBE it lowers the work of separation of the interface. They span 0.30 eV, or 20% of the largest."}, "notes_on_the_results": {"doubts": ["So its faces are metastable, and the value of a guest that disturbs them is unsure by up to about 1.1 eV."]}}, "structure": {"about": "The lowest form at the interface, relaxed in r²SCAN, in Å, from the guest outwards. The interface is normal to z.", "cell": [[7.585, 4.379, 0.0], [-7.585, 4.379, 0.0], [0.0, 0.0, 23.935]], "atoms": "In 0.00 0.00 0.00; Cu 1.31 -2.24 -0.07; Cu 1.28 2.25 -0.07; Cu -2.59 -0.02 -0.07; Cu -1.29 2.27 -0.06; Cu 2.62 -0.02 -0.06; Cu -1.32 -2.26 -0.06; Cu 1.33 -0.70 2.14; Cu -0.06 1.50 2.15; Cu -1.27 -0.80 2.15; Cu 1.30 0.75 -2.18; Cu -1.30 0.75 -2.18; Cu 0.00 -1.50 -2.18; Cu 2.51 1.46 1.87; Cu -2.52 1.45 1.87; Cu 0.00 -2.91 1.87; Cu 0.00 2.91 -2.14; Cu 2.52 -1.46 -2.14; Cu -2.52 -1.46 -2.14; N -0.01 0.00 3.65; Cu 1.29 3.62 2.07; Cu 2.49 -2.93 2.07; Cu -3.78 -0.69 2.07; Cu -3.80 -2.17 -0.07; Cu -3.80 2.18 -0.07; Cu 3.81 0.74 -2.13; Cu -3.81 0.73 -2.13; Cu 3.84 -0.79 2.07; Cu 1.26 -0.73 -4.21; Cu 0.00 1.46 -4.21; Cu -1.27 -0.73 -4.21; N 2.53 -1.46 3.64; N -0.01 2.93 3.64; N -2.54 -1.46 3.64; N 2.52 1.46 3.75; N -0.01 -2.92 3.75; N -2.53 1.46 3.75; Cu 5.06 0.00 0.00; Cu -5.06 0.00 0.00; Cu 2.54 1.47 -4.21; Cu -2.54 1.47 -4.21; Cu 0.00 -2.94 -4.21; Ta 1.68 -0.01 4.91; Ta -0.85 1.46 4.91; Ta -0.85 -1.46 4.91; Cu 4.98 1.45 2.07; Cu 5.04 -1.45 -2.13; Cu -5.05 -1.45 -2.13; Cu 3.78 -0.73 -4.19; Cu 1.26 3.64 -4.19; Cu -1.27 3.64 -4.19; Cu 2.52 -2.92 -4.19; Cu -2.52 -2.92 -4.19; Cu -3.79 -0.73 -4.19; Ta 1.68 2.92 4.90; Ta 1.68 -2.92 4.90; Ta -3.38 -0.01 4.90; N 5.05 0.00 3.64; N -5.06 0.00 3.64; Cu -0.01 0.00 -6.25; N -0.01 0.00 6.39; Ta 4.21 -1.46 4.90; Ta 4.21 1.46 4.90; Cu 6.32 0.71 -2.13; Cu -6.32 0.71 -2.13; Cu 6.34 -0.66 2.07; Cu 2.52 -0.01 -6.26; Cu 1.26 2.19 -6.26; Cu -1.26 2.19 -6.26; Cu -1.27 -2.19 -6.26; Cu 1.26 -2.19 -6.26; Cu -2.54 -0.01 -6.26; N 2.52 -1.46 6.38; N -0.01 2.92 6.38; N 2.52 1.46 6.39; N -2.54 -1.46 6.38; N -0.01 -2.92 6.39; N -2.53 1.46 6.39; Cu -7.57 -0.01 -0.07; Cu -0.01 4.36 -6.26; Cu 3.78 -2.18 -6.26; Cu -3.79 -2.19 -6.26; Ta 1.68 0.00 7.80; Ta -0.85 1.46 7.80; Ta -0.85 -1.46 7.80; Cu 5.05 0.00 -6.23; Cu -5.06 0.00 -6.23; N 5.05 0.00 6.38; N -5.06 0.00 6.38; Ta 6.73 -0.01 4.90; Cu 1.23 0.73 -8.30; Cu 0.01 -1.45 -8.30; Cu -1.27 0.70 -8.30; Ta 1.68 2.92 7.80; Ta 1.68 -2.92 7.80; Ta -3.38 0.00 7.80; Cu -0.01 2.91 -8.36; Cu 2.52 -1.46 -8.36; Cu -2.54 -1.46 -8.36; Ta 4.21 1.46 7.80; Ta 4.21 -1.46 7.80; Cu 3.79 0.71 -8.29; Cu -3.82 0.73 -8.29; N -0.01 0.00 9.22; N 2.52 1.46 9.22; N -0.01 -2.92 9.22; N -2.54 1.46 9.22; N 2.52 -1.46 9.22; N -0.01 2.92 9.22; N -2.54 -1.46 9.22; Cu -5.05 -1.45 -8.29; Cu 5.06 -1.45 -8.29; Ta 6.74 0.00 7.80; Cu 6.29 0.73 -8.29; Cu -6.32 0.70 -8.29; Cu 1.29 -0.69 -10.41; Cu -0.06 1.46 -10.41; Cu -1.25 -0.78 -10.41; N 5.05 0.00 9.22; N -5.06 0.00 9.22; Cu 2.52 1.46 -10.20; Cu -0.01 -2.92 -10.20; Cu -2.54 1.46 -10.20; Ta 1.68 -0.01 10.71; Ta -0.85 1.46 10.71; Ta -0.85 -1.46 10.71; Cu 1.28 3.60 -10.41; Cu 2.47 -2.92 -10.41; Cu -3.77 -0.69 -10.41; Cu 3.81 -0.78 -10.41; Ta 1.68 2.92 10.71; Ta 1.68 -2.92 10.71; Ta -3.38 -0.01 10.71; Ta 4.20 -1.46 10.71; Ta 4.21 1.46 10.71; Cu 4.99 1.46 -10.41; N -0.01 0.00 -11.96; N 2.52 1.46 11.85; Cu 6.34 -0.69 -10.41; N -0.01 -2.92 11.85; N -2.54 1.46 11.85; N 2.52 -1.46 11.96; N -0.01 2.92 11.96; N -2.54 -1.46 11.96; Ta 6.73 -0.01 10.71; N 5.05 0.00 -11.96; N -5.06 0.00 -11.96"}, "run_times": ["relaxations with the learned potential PET-MAD, which propose the guest's sites, 3 runs (108 to 147 atoms): 190 to 423 s each on 16 vCPUs (AMD EPYC).", "r²SCAN relaxation, 10 runs (108 to 147 atoms): 95 to 409 s each on 8 vCPUs (AMD EPYC).", "r²SCAN single point, with a search for lower electronic states, in the DFT code, 5 runs (108 to 148 atoms): 36 to 374 s each on one H200.", "r²SCAN single point, with a search for lower electronic states, in the DFT code, 5 runs (108 to 147 atoms): 502 to 1,501 s each on 16 vCPUs (AMD EPYC).", "PBEsol stresses of the perfect crystal, for its lattice, in the DFT code (1 atoms): 4 s on 16 vCPUs (AMD EPYC).", "PBEsol single point, with a search for lower electronic states, in the DFT code, 7 runs (108 to 147 atoms): 22 to 58 s each on one H200.", "RPBE stresses of the perfect crystal, for its lattice, in the DFT code (1 atoms): 5 s on 16 vCPUs (AMD EPYC).", "RPBE single point, with a search for lower electronic states, in the DFT code, 7 runs (108 to 148 atoms): 25 to 107 s each on one H200.", "RPBE single point, with a search for lower electronic states, in the DFT code (108 atoms): 30 s on one H100.", "r²SCAN relaxation, in which at least one calculation stopped for want of memory: 234 s on 8 vCPUs (AMD EPYC).", "r²SCAN relaxation, 3 runs (147 to 148 atoms): 18 to 24 s each on one H200.", "r²SCAN relaxation, 3 runs (147 to 148 atoms): 17 to 26 s each on one H100.", "r²SCAN single point, with a search for lower electronic states, in the DFT code (147 atoms): 184 s on one H100.", "PBEsol single point, with a search for lower electronic states, in the DFT code (148 atoms): 60 s on one H100."]}